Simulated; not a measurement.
{"material": "amorphous SiO₂/largely crystalline HfO₂ with an oxide layer of 50% Ge and 50% Ra", "family": "dipole layers between amorphous silica and largely crystalline hafnia", "design": {"dopant": "Ra", "codopant": "Ge", "share": 50}, "added_cations_1e14_per_cm2": {"Ge": 3.63, "Ra": 3.63}, "method": "Learned potentials made this structure. NEP89 quenched the two films, and PET-MAD relaxed them, and then, with every mass set to 25 u, melted the middle of the stack at 5000 K, held it at 3200 K for 4.5 ps, cooled it to 1400 K in 9 ps and then to 100 K, and relaxed it. r²SCAN at 500 eV (PAW, Γ point, dipole correction) then relaxed it for up to 12 steps, towards 0.12 eV/Å. Atoms tagged 0 stayed where the potentials put them, and those tagged 2 moved as one body. The undoped stacks' and crystalline oxides' values were calculated beforehand in the DFT code, with the same PAW files. A threshold shift is the vacuum step of a blank, which is the same stack with a layer of HfO₂, less this stack's.", "check_against_measurements": "This method missed its check: for six elements, differences between mean shifts were 0.32 V off, where 0.25 was allowed and predicting no change gives 0.44. That supports a large change's direction, and not its size. The other quantities are unchecked. No measured shift was compared for Ge. No measured shift was compared for Ra.", "limits": "There is no silicon channel, gate metal or fixed charge, and the layer was put at the interface by hand. The potentials have no explicit long-range electrostatics. PET-MAD's energies favour large dipoles more than r²SCAN's do, so it probably exaggerates differences between layers. The slab's free faces can set its gap. The melt's height is fixed by an assumed volume for each oxide, which the added thickness mostly repeats.", "note": "This is one small glass. Its step scatters from glass to glass by 0.6 to 1.2 V, depending on the layer, so only the mean of many is a prediction. A state's shares are as the DFT code divides it among the atoms, and another division would give other shares.", "zero_of_the_shifts": "The blank only adds HfO₂ to HfO₂, which should shift nothing, yet its vacuum step lies 0.26 ± 0.05 V from that of the stack with no layer, for an unknown cause. So the zero of these shifts is unsure by about that much, and those from the blank were mostly more negative than the measured ones.", "threshold_shift_of_all_cells_V": {"mean": -0.895, "standard_error": 0.082, "cells": 118, "mean_from_the_stack_with_no_layer": -0.644}, "r2SCAN": {"vacuum_step_hafnia_less_silica_eV": 0.536, "slab_gap_eV": 2.671, "highest_filled_state_shares": {"O": 0.95, "Si": 0.0, "Hf": 0.05, "Ra": 0.0, "Ge": 0.0}, "lowest_empty_state_shares": {"O": 0.65, "Si": 0.26, "Hf": 0.01, "Ra": 0.02, "Ge": 0.06}, "threshold_shift_V": -2.327, "largest_force_left_eV_per_angstrom": 0.093, "dopants": {"Ge": {"effective_coordination_number": 4.05, "oxygen_bond_angstrom": 1.771, "share_of_its_oxygens_on_Si": 0.38, "share_of_its_oxygens_on_Hf": 0.38}, "Ra": {"effective_coordination_number": 6.03, "oxygen_bond_angstrom": 2.826, "share_of_its_oxygens_on_Si": 0.18, "share_of_its_oxygens_on_Hf": 0.68}}, "Si_O_Si_bridges": 45, "oxygens_on_one_Si": 6, "O_O_bonds": 0}, "structure_from_the_learned_potentials": {"cell_angstrom": [10.5, 10.5, 30.0], "elements": "O O Si O Si O Si O O O O Si O Si O O Si O O O O O O Si O O O O Si O O O Si Si Si O O Si O O Si O Si O O Si Si O O Si O Si Si O Si Si O O O O O O O O O O O Si O O Si Si Hf O O Hf O Hf Hf O O O O O O Hf O Hf O O O O O Hf Hf O Hf Hf O O Hf Hf O O Hf Hf Hf O O Hf O Hf O O O O O O Hf Hf O O O Hf O Hf O O O O O O O O O O O O Hf O O O Hf Hf O O O O O Ra O Ra O Ge O Ra O O Ge Ra O Ge O Ge", "tags": "11100011000100101010111111001111011110100100110001010000101110011011010122222211221222221121222212211121121121211122221212121121112111112112112111111111111111111111", "positions_angstrom": [[7.15, 2.627, 10.551], [3.384, 4.6, 10.564], [0.724, 6.288, 10.972], [10.055, 2.446, 9.213], [4.059, 4.326, 6.263], [10.076, 6.903, 8.055], [3.429, 6.722, 12.463], [7.981, 1.381, 12.682], [9.13, 8.247, 6.176], [6.52, 6.773, 8.018], [8.006, 0.011, 6.108], [4.625, 9.177, 11.007], [5.602, 4.932, 6.197], [1.937, 6.441, 5.955], [1.245, 7.45, 9.995], [5.473, 0.71, 6.846], [6.323, 5.417, 12.1], [7.048, 4.171, 8.25], [7.369, 6.654, 12.342], [9.766, 10.467, 7.961], [8.91, 0.377, 10.407], [5.716, 8.263, 10.257], [4.039, 10.243, 9.933], [2.86, 0.808, 9.648], [5.041, 3.005, 9.191], [9.9, 6.839, 11.775], [3.003, 5.303, 5.417], [2.064, 6.485, 7.58], [8.919, 0.18, 11.996], [6.962, 4.04, 12.812], [2.729, 2.448, 9.963], [4.83, 5.866, 12.574], [3.913, 1.186, 6.69], [8.45, 7.615, 11.567], [6.408, 3.707, 9.625], [5.052, 10.126, 12.258], [1.93, 6.092, 12.06], [9.46, 9.825, 6.471], [6.258, 5.066, 10.522], [7.665, 1.368, 8.303], [1.809, 9.397, 6.213], [8.135, 7.691, 9.98], [6.841, 5.403, 7.195], [6.835, 9.361, 8.222], [8.492, 9.114, 12.249], [10.485, 3.372, 10.593], [6.793, 7.977, 9.077], [0.389, 10.054, 5.687], [3.007, 0.001, 5.98], [4.319, 0.928, 12.972], [3.948, 2.685, 5.971], [3.609, 3.721, 9.2], [1.074, 7.456, 8.416], [0.328, 6.162, 5.65], [9.141, 1.09, 8.977], [9.542, 6.713, 6.528], [2.657, 0.726, 12.889], [3.537, 4.511, 7.744], [4.397, 2.269, 12.012], [4.958, 1.163, 14.417], [0.35, 4.918, 10.16], [3.166, 1.264, 8.135], [1.465, 8.93, 7.775], [1.138, 2.993, 11.696], [3.608, 8.035, 11.543], [2.218, 7.992, 5.451], [10.413, 0.5, 12.534], [7.798, 2.868, 12.0], [8.254, 5.712, 6.415], [1.626, 0.171, 10.545], [6.946, 0.243, 7.352], [1.41, 10.475, 12.182], [9.805, 8.779, 24.145], [2.802, 2.282, 22.577], [8.051, 4.686, 24.572], [8.054, 0.872, 23.057], [9.8, 2.284, 22.574], [4.553, 0.872, 23.06], [6.601, 5.01, 20.026], [8.198, 0.992, 20.95], [2.802, 7.53, 22.56], [1.054, 9.924, 24.578], [3.271, 9.628, 15.048], [8.057, 9.928, 24.578], [9.804, 5.003, 22.758], [6.304, 8.781, 24.15], [6.302, 10.257, 22.768], [1.055, 6.118, 23.04], [9.056, 4.958, 16.26], [7.971, 6.294, 20.917], [4.55, 9.928, 24.583], [0.995, 6.435, 20.922], [9.809, 7.53, 22.558], [2.804, 3.535, 24.158], [6.303, 3.539, 24.153], [8.051, 2.242, 24.529], [3.189, 3.179, 20.616], [9.802, 3.536, 24.156], [9.805, 10.257, 22.762], [7.985, 7.711, 16.898], [6.539, 1.659, 20.054], [1.208, 8.839, 17.631], [4.555, 2.24, 24.534], [0.535, 8.84, 19.592], [5.722, 8.261, 20.625], [1.054, 0.871, 23.056], [9.922, 2.785, 20.618], [1.149, 3.648, 20.671], [1.053, 7.482, 24.516], [9.675, 0.116, 19.4], [1.054, 4.68, 24.574], [9.734, 7.407, 20.332], [3.103, 4.9, 19.525], [1.044, 7.995, 15.657], [6.304, 5.004, 22.752], [8.056, 7.488, 24.511], [6.299, 2.283, 22.573], [2.805, 5.0, 22.76], [2.797, 6.791, 20.13], [8.054, 6.121, 23.038], [2.788, 10.067, 17.654], [4.555, 4.684, 24.574], [4.935, 1.275, 18.02], [2.803, 8.779, 24.148], [0.447, 0.942, 20.827], [3.845, 0.205, 19.341], [1.049, 2.237, 24.53], [3.807, 8.728, 20.223], [8.429, 8.903, 19.763], [9.876, 2.114, 18.771], [6.305, 7.533, 22.559], [1.374, 8.979, 12.864], [2.389, 7.239, 18.25], [4.563, 1.237, 20.974], [5.136, 4.19, 15.541], [9.722, 6.298, 18.645], [4.557, 7.487, 24.511], [7.658, 0.751, 18.378], [7.098, 9.262, 17.999], [2.803, 10.255, 22.764], [5.922, 10.072, 19.722], [4.821, 6.32, 20.89], [4.554, 6.119, 23.039], [4.183, 0.475, 16.232], [3.136, 7.142, 14.008], [5.688, 9.605, 16.658], [6.131, 7.584, 18.875], [5.318, 3.465, 20.066], [2.845, 3.917, 13.485], [7.292, 2.834, 16.439], [7.024, 5.192, 18.065], [0.309, 5.505, 14.43], [7.886, 3.485, 20.198], [2.126, 8.565, 14.417], [2.422, 4.95, 15.858], [4.582, 6.688, 16.622], [2.676, 1.874, 19.309], [10.184, 10.092, 17.52], [8.46, 6.123, 17.432], [1.285, 3.629, 17.824], [9.246, 3.51, 11.658], [3.505, 3.719, 15.186], [3.022, 2.22, 15.975], [2.922, 3.301, 11.823]]}, "structure_after_r2SCAN": {"cell_angstrom": [10.5, 10.5, 30.0], "elements": "O O Si O Si O Si O O O O Si O Si O O Si O O O O O O Si O O O O Si O O O Si Si Si O O Si O O Si O Si O O Si Si O O Si O Si Si O Si Si O O O O O O O O O O O Si O O Si Si Hf O O Hf O Hf Hf O O O O O O Hf O Hf O O O O O Hf Hf O Hf Hf O O Hf Hf O O Hf Hf Hf O O Hf O Hf O O O O O O Hf Hf O O O Hf O Hf O O O O O O O O O O O O Hf O O O Hf Hf O O O O O Ra O Ra O Ge O Ra O O Ge Ra O Ge O Ge", "tags": "11100011000100101010111111001111011110100100110001010000101110011011010122222211221222221121222212211121121121211122221212121121112111112112112111111111111111111111", "positions_angstrom": [[7.112, 2.632, 10.522], [3.326, 4.583, 10.554], [0.667, 6.306, 10.988], [10.055, 2.446, 9.213], [4.059, 4.326, 6.263], [10.076, 6.903, 8.055], [3.345, 6.72, 12.498], [7.903, 1.377, 12.646], [9.13, 8.247, 6.176], [6.52, 6.773, 8.018], [8.006, 0.011, 6.108], [4.577, 9.151, 11.003], [5.602, 4.932, 6.197], [1.937, 6.441, 5.955], [1.203, 7.451, 9.99], [5.473, 0.71, 6.846], [6.233, 5.418, 12.102], [7.048, 4.171, 8.25], [7.28, 6.664, 12.313], [9.766, 10.467, 7.961], [8.862, 0.36, 10.382], [5.685, 8.274, 10.219], [3.938, 10.194, 9.928], [2.795, 0.788, 9.634], [5.02, 3.005, 9.151], [9.83, 6.842, 11.776], [3.003, 5.303, 5.417], [2.064, 6.485, 7.58], [8.85, 0.181, 11.982], [6.893, 4.04, 12.781], [2.717, 2.422, 9.951], [4.748, 5.858, 12.595], [3.913, 1.186, 6.69], [8.387, 7.614, 11.576], [6.37, 3.72, 9.619], [5.007, 10.124, 12.229], [1.862, 6.093, 12.058], [9.46, 9.825, 6.471], [6.171, 5.068, 10.512], [7.665, 1.368, 8.303], [1.809, 9.397, 6.213], [8.121, 7.69, 9.973], [6.841, 5.403, 7.195], [6.835, 9.361, 8.222], [8.42, 9.117, 12.236], [10.435, 3.384, 10.598], [6.793, 7.977, 9.077], [0.389, 10.054, 5.687], [3.007, 0.001, 5.98], [4.222, 0.901, 12.955], [3.948, 2.685, 5.971], [3.58, 3.703, 9.212], [1.074, 7.456, 8.416], [0.328, 6.162, 5.65], [9.141, 1.09, 8.977], [9.542, 6.713, 6.528], [2.584, 0.699, 12.691], [3.537, 4.511, 7.744], [4.345, 2.279, 12.042], [4.74, 1.061, 14.45], [0.28, 4.937, 10.175], [3.166, 1.264, 8.135], [1.465, 8.93, 7.775], [1.093, 2.946, 11.631], [3.587, 7.99, 11.524], [2.218, 7.992, 5.451], [10.345, 0.524, 12.49], [7.732, 2.869, 11.984], [8.254, 5.712, 6.415], [1.488, 0.167, 10.414], [6.946, 0.243, 7.352], [1.308, 10.45, 12.063], [9.132, 8.707, 24.055], [2.128, 2.209, 22.486], [7.377, 4.613, 24.482], [7.38, 0.799, 22.967], [9.126, 2.212, 22.484], [3.879, 0.799, 22.97], [5.95, 4.987, 19.909], [7.519, 0.947, 20.858], [2.128, 7.457, 22.47], [0.38, 9.851, 24.487], [2.701, 9.794, 14.917], [7.383, 9.856, 24.488], [9.13, 4.93, 22.667], [5.63, 8.708, 24.059], [5.628, 10.184, 22.678], [0.381, 6.045, 22.95], [8.592, 4.956, 16.128], [7.358, 6.186, 20.832], [3.876, 9.855, 24.493], [0.344, 6.374, 20.837], [9.135, 7.458, 22.467], [2.13, 3.463, 24.068], [5.629, 3.466, 24.063], [7.377, 2.17, 24.439], [2.499, 3.124, 20.526], [9.128, 3.464, 24.066], [9.131, 10.184, 22.671], [7.311, 7.605, 16.831], [5.858, 1.634, 19.992], [0.703, 8.771, 17.484], [3.881, 2.168, 24.443], [-0.034, 8.724, 19.409], [4.999, 8.217, 20.597], [0.38, 0.798, 22.966], [9.23, 2.672, 20.502], [0.448, 3.556, 20.587], [0.38, 7.409, 24.426], [9.088, 0.044, 19.175], [0.38, 4.607, 24.483], [9.112, 7.33, 20.227], [2.403, 4.846, 19.458], [0.631, 7.939, 15.436], [5.63, 4.931, 22.662], [7.382, 7.415, 24.421], [5.625, 2.21, 22.483], [2.131, 4.928, 22.669], [2.123, 6.743, 20.012], [7.38, 6.048, 22.948], [2.252, 10.021, 17.544], [3.881, 4.612, 24.484], [4.42, 1.235, 18.015], [2.129, 8.706, 24.058], [-0.246, 0.843, 20.692], [3.21, 0.168, 19.261], [0.375, 2.164, 24.44], [3.113, 8.7, 20.128], [7.882, 8.834, 19.616], [9.218, 2.08, 18.62], [5.632, 7.46, 22.469], [1.24, 8.927, 12.649], [1.821, 7.159, 18.104], [3.91, 1.19, 20.892], [4.793, 4.11, 15.534], [9.11, 6.198, 18.565], [3.883, 7.414, 24.421], [7.106, 0.563, 18.262], [6.462, 9.14, 17.986], [2.13, 10.182, 22.674], [5.293, 9.987, 19.673], [4.11, 6.278, 20.818], [3.88, 6.046, 22.948], [3.701, 0.442, 16.197], [3.004, 7.218, 14.002], [5.033, 9.438, 16.651], [5.542, 7.439, 18.928], [4.633, 3.464, 20.014], [2.686, 3.959, 13.437], [6.862, 2.698, 16.506], [6.465, 5.093, 17.957], [-0.01, 5.44, 14.385], [7.182, 3.398, 20.061], [1.801, 8.526, 14.298], [2.063, 4.912, 15.801], [4.186, 6.6, 16.603], [2.04, 1.819, 19.198], [9.704, 10.035, 17.329], [7.881, 6.029, 17.316], [0.628, 3.747, 17.745], [9.188, 3.504, 11.655], [3.164, 3.69, 15.187], [2.599, 2.168, 15.828], [2.859, 3.297, 11.84]]}, "run_times": ["melt and quench of 2 cells with the learned potential PET-MAD, 64 runs (164 atoms): 2,034 to 4,594 s each on 4 vCPUs (AMD EPYC, Intel Xeon).", "r²SCAN relaxation, 128 runs (164 atoms): 271 to 3,019 s each on 16 vCPUs (AMD EPYC, Intel Xeon).", "HSE06 single point, 4 runs (164 atoms): 438 to 837 s each on 16 vCPUs (AMD EPYC, Intel Xeon)."]}